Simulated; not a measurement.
{"formula": "NaCu3F7", "space_group": "C2/c", "property": "infrared spectrum", "method": {"name": "r²SCAN, from the harmonic vibrations at Γ and the Born charges, with those charges from Berry phases, and with the electronic permittivity in HSE06", "program": "dft", "known_error": "In our tests of r²SCAN on 200 measured infrared and Raman lines of 41 crystals, half of the frequencies were within 1.6% and nine in ten within 7%, soft ones worst, but no intensity was compared with a measurement; none of those tests was on a magnet."}, "notes": ["In our tests HSE06's electronic permittivity was 5% below the measured one in MnO, and 7 to 25% below PBEsol+U's in four oxides.", "By symmetry, the optical modes are 10Ag + 11Bg, seen in Raman spectra alone; and 21Au + 21Bu, seen in infrared spectra alone.", "Only a few kinds of bond are examined in naming a mode's motion, so it may also stretch others.", "The lines are at their harmonic, transverse frequencies. Stability away from Γ wasn't calculated. Intensities are areas, averaged over directions and for a mole of the formula as it's written. A relative one has the largest as 100, and is null where symmetry forbids the line. Brackets give the direction of the field that is absorbed. Only the main shares of the kinetic energy are given.", "The remaining notes are on the crystal's structure and ground state.", "r²SCAN can choose the wrong magnetic order, or give one to a crystal that really has none."], "caution": "The crystal's structure or ground state is in some doubt; see the notes after the results.", "structure": {"cell": {"a": 12.066, "b": 7.292, "c": 6.894, "beta": 120.65}, "sites": [["Na", "4a", 0, 0, 0], ["Cu", "4b", 0, 0.5, 0], ["Cu", "4c", 0.25, 0.25, 0], ["Cu", "4d", 0.25, 0.25, 0.5], ["F", "4e", 0, 0.3936, 0.25], ["F", "8f", 0.0947, 0.2948, -0.0027], ["F", "8f", 0.1545, 0.0357, 0.3938], ["F", "8f", 0.1724, 0.2971, 0.6822]], "relaxed_in": "r²SCAN", "starting_structure": "a measured one from the Crystallography Open Database"}, "values": {"infrared_active_lines": 42, "strongest_line_cm-1": 466, "its_intensity_km_per_mol": 428, "total_intensity_km_per_mol": 2125, "highest_polar_longitudinal_frequency_cm-1": 618, "lines": [{"frequency_cm-1": 63, "symmetry": "Bg", "relative_intensity": null, "raman_active": true, "kinetic_energy": "F 100%"}, {"frequency_cm-1": 64, "symmetry": "Bu (⊥ b)", "relative_intensity": 2, "raman_active": false, "kinetic_energy": "Cu 56%, F 35%"}, {"frequency_cm-1": 78, "symmetry": "Bu (⊥ b)", "relative_intensity": 0, "raman_active": false, "kinetic_energy": "Cu 38%, Na 33%, F 28%"}, {"frequency_cm-1": 83, "symmetry": "Au (∥ b)", "relative_intensity": 0, "raman_active": false, "kinetic_energy": "Cu 63%, F 33%"}, {"frequency_cm-1": 93, "symmetry": "Au (∥ b)", "relative_intensity": 3, "raman_active": false, "kinetic_energy": "Cu 48%, Na 32%, F 20%"}, {"frequency_cm-1": 94, "symmetry": "Bg", "relative_intensity": null, "raman_active": true, "kinetic_energy": "F 100%"}, {"frequency_cm-1": 98, "symmetry": "Bu (⊥ b)", "relative_intensity": 0, "raman_active": false, "kinetic_energy": "Na 40%, Cu 34%, F 27%"}, {"frequency_cm-1": 111, "symmetry": "Au (∥ b)", "relative_intensity": 8, "raman_active": false, "kinetic_energy": "Cu 52%, F 25%, Na 23%"}, {"frequency_cm-1": 115, "symmetry": "Bu (⊥ b)", "relative_intensity": 2, "raman_active": false, "kinetic_energy": "Cu 74%, F 20%"}, {"frequency_cm-1": 115, "symmetry": "Au (∥ b)", "relative_intensity": 0, "raman_active": false, "kinetic_energy": "Cu 71%, F 29%"}, {"frequency_cm-1": 118, "symmetry": "Bu (⊥ b)", "relative_intensity": 2, "raman_active": false, "kinetic_energy": "Cu 45%, Na 34%, F 20%"}, {"frequency_cm-1": 128, "symmetry": "Ag", "relative_intensity": null, "raman_active": true, "kinetic_energy": "F 100%"}, {"frequency_cm-1": 128, "symmetry": "Au (∥ b)", "relative_intensity": 1, "raman_active": false, "kinetic_energy": "Cu 70%, Na 22%"}, {"frequency_cm-1": 138, "symmetry": "Au (∥ b)", "relative_intensity": 2, "raman_active": false, "kinetic_energy": "Cu 71%, Na 16%"}, {"frequency_cm-1": 142, "symmetry": "Bu (⊥ b)", "relative_intensity": 3, "raman_active": false, "kinetic_energy": "Cu 47%, Na 37%, F 16%"}, {"frequency_cm-1": 149, "symmetry": "Bu (⊥ b)", "relative_intensity": 2, "raman_active": false, "kinetic_energy": "Cu 58%, F 41%"}, {"frequency_cm-1": 150, "symmetry": "Au (∥ b)", "relative_intensity": 0, "raman_active": false, "kinetic_energy": "Na 54%, Cu 34%"}, {"frequency_cm-1": 154, "symmetry": "Bg", "relative_intensity": null, "raman_active": true, "kinetic_energy": "F 100%"}, {"frequency_cm-1": 158, "symmetry": "Ag", "relative_intensity": null, "raman_active": true, "kinetic_energy": "F 100%"}, {"frequency_cm-1": 159, "symmetry": "Bu (⊥ b)", "relative_intensity": 1, "raman_active": false, "kinetic_energy": "Cu 53%, Na 26%, F 20%"}, {"frequency_cm-1": 166, "symmetry": "Au (∥ b)", "relative_intensity": 11, "raman_active": false, "kinetic_energy": "F 49%, Cu 34%, Na 17%"}, {"frequency_cm-1": 173, "symmetry": "Au (∥ b)", "relative_intensity": 10, "raman_active": false, "kinetic_energy": "F 40%, Cu 32%, Na 27%"}, {"frequency_cm-1": 174, "symmetry": "Bu (⊥ b)", "relative_intensity": 0, "raman_active": false, "kinetic_energy": "Na 47%, F 41%"}, {"frequency_cm-1": 175, "symmetry": "Ag", "relative_intensity": null, "raman_active": true, "kinetic_energy": "F 100%"}, {"frequency_cm-1": 175, "symmetry": "Bg", "relative_intensity": null, "raman_active": true, "kinetic_energy": "F 100%"}, {"frequency_cm-1": 190, "symmetry": "Bu (⊥ b)", "relative_intensity": 45, "raman_active": false, "kinetic_energy": "F 65%, Cu 23%"}, {"frequency_cm-1": 204, "symmetry": "Bu (⊥ b)", "relative_intensity": 0, "raman_active": false, "kinetic_energy": "F 55%, Cu 40%"}, {"frequency_cm-1": 210, "symmetry": "Au (∥ b)", "relative_intensity": 7, "raman_active": false, "kinetic_energy": "F 80%, Cu 19%"}, {"frequency_cm-1": 216, "symmetry": "Au (∥ b)", "relative_intensity": 5, "raman_active": false, "kinetic_energy": "Na 40%, F 35%, Cu 25%"}, {"frequency_cm-1": 220, "symmetry": "Ag", "relative_intensity": null, "raman_active": true, "kinetic_energy": "F 100%"}, {"frequency_cm-1": 224, "symmetry": "Bu (⊥ b)", "relative_intensity": 8, "raman_active": false, "kinetic_energy": "F 60%, Cu 29%"}, {"frequency_cm-1": 233, "symmetry": "Au (∥ b)", "relative_intensity": 6, "raman_active": false, "kinetic_energy": "F 40%, Na 37%, Cu 23%"}, {"frequency_cm-1": 234, "symmetry": "Ag", "relative_intensity": null, "raman_active": true, "kinetic_energy": "F 100%"}, {"frequency_cm-1": 235, "symmetry": "Bg", "relative_intensity": null, "raman_active": true, "kinetic_energy": "F 100%"}, {"frequency_cm-1": 239, "symmetry": "Bu (⊥ b)", "relative_intensity": 27, "raman_active": false, "kinetic_energy": "F 68%, Cu 27%"}, {"frequency_cm-1": 245, "symmetry": "Au (∥ b)", "relative_intensity": 2, "raman_active": false, "kinetic_energy": "F 60%, Cu 25%"}, {"frequency_cm-1": 261, "symmetry": "Bu (⊥ b)", "relative_intensity": 0, "raman_active": false, "kinetic_energy": "F 63%, Cu 30%"}, {"frequency_cm-1": 262, "symmetry": "Au (∥ b)", "relative_intensity": 0, "raman_active": false, "kinetic_energy": "F 81%, Cu 19%"}, {"frequency_cm-1": 273, "symmetry": "Bu (⊥ b)", "relative_intensity": 9, "raman_active": false, "kinetic_energy": "F 66%, Cu 22%"}, {"frequency_cm-1": 279, "symmetry": "Bg", "relative_intensity": null, "raman_active": true, "kinetic_energy": "F 100%"}, {"frequency_cm-1": 292, "symmetry": "Au (∥ b)", "relative_intensity": 4, "raman_active": false, "kinetic_energy": "F 77%, Cu 20%"}, {"frequency_cm-1": 296, "symmetry": "Ag", "relative_intensity": null, "raman_active": true, "kinetic_energy": "F 100%"}, {"frequency_cm-1": 297, "symmetry": "Bg", "relative_intensity": null, "raman_active": true, "kinetic_energy": "F 100%"}, {"frequency_cm-1": 301, "symmetry": "Ag", "relative_intensity": null, "raman_active": true, "kinetic_energy": "F 100%"}, {"frequency_cm-1": 346, "symmetry": "Bg", "relative_intensity": null, "raman_active": true, "kinetic_energy": "F 100%", "motion": "stretches Cu–F"}, {"frequency_cm-1": 372, "symmetry": "Ag", "relative_intensity": null, "raman_active": true, "kinetic_energy": "F 100%", "motion": "stretches Cu–F"}, {"frequency_cm-1": 372, "symmetry": "Au (∥ b)", "relative_intensity": 13, "raman_active": false, "kinetic_energy": "Cu 55%, F 45%", "motion": "stretches Cu–F"}, {"frequency_cm-1": 379, "symmetry": "Bu (⊥ b)", "relative_intensity": 28, "raman_active": false, "kinetic_energy": "F 51%, Cu 49%", "motion": "stretches Cu–F"}, {"frequency_cm-1": 388, "symmetry": "Au (∥ b)", "relative_intensity": 0, "raman_active": false, "kinetic_energy": "Cu 60%, F 40%", "motion": "stretches Cu–F"}, {"frequency_cm-1": 389, "symmetry": "Bu (⊥ b)", "relative_intensity": 2, "raman_active": false, "kinetic_energy": "Cu 56%, F 44%", "motion": "stretches Cu–F"}, {"frequency_cm-1": 423, "symmetry": "Au (∥ b)", "relative_intensity": 11, "raman_active": false, "kinetic_energy": "Cu 53%, F 46%", "motion": "stretches Cu–F"}, {"frequency_cm-1": 466, "symmetry": "Bu (⊥ b)", "relative_intensity": 100, "raman_active": false, "kinetic_energy": "F 79%, Cu 21%", "motion": "stretches Cu–F"}, {"frequency_cm-1": 468, "symmetry": "Ag", "relative_intensity": null, "raman_active": true, "kinetic_energy": "F 100%", "motion": "stretches Cu–F"}, {"frequency_cm-1": 468, "symmetry": "Au (∥ b)", "relative_intensity": 0, "raman_active": false, "kinetic_energy": "F 79%, Cu 21%", "motion": "stretches Cu–F"}, {"frequency_cm-1": 468, "symmetry": "Bg", "relative_intensity": null, "raman_active": true, "kinetic_energy": "F 100%", "motion": "stretches Cu–F"}, {"frequency_cm-1": 476, "symmetry": "Bg", "relative_intensity": null, "raman_active": true, "kinetic_energy": "F 100%", "motion": "stretches Cu–F"}, {"frequency_cm-1": 522, "symmetry": "Bu (⊥ b)", "relative_intensity": 40, "raman_active": false, "kinetic_energy": "F 65%, Cu 35%", "motion": "stretches Cu–F"}, {"frequency_cm-1": 526, "symmetry": "Ag", "relative_intensity": null, "raman_active": true, "kinetic_energy": "F 100%", "motion": "stretches Cu–F"}, {"frequency_cm-1": 527, "symmetry": "Au (∥ b)", "relative_intensity": 65, "raman_active": false, "kinetic_energy": "F 67%, Cu 33%", "motion": "stretches Cu–F"}, {"frequency_cm-1": 545, "symmetry": "Bu (⊥ b)", "relative_intensity": 50, "raman_active": false, "kinetic_energy": "F 78%, Cu 22%", "motion": "stretches Cu–F"}, {"frequency_cm-1": 550, "symmetry": "Bg", "relative_intensity": null, "raman_active": true, "kinetic_energy": "F 100%", "motion": "stretches Cu–F"}, {"frequency_cm-1": 558, "symmetry": "Au (∥ b)", "relative_intensity": 6, "raman_active": false, "kinetic_energy": "F 80%, Cu 20%", "motion": "stretches Cu–F"}, {"frequency_cm-1": 567, "symmetry": "Bu (⊥ b)", "relative_intensity": 20, "raman_active": false, "kinetic_energy": "F 82%, Cu 18%", "motion": "stretches Cu–F"}]}, "ground_state": {"method": "r²SCAN", "program": "dft", "energy_above_hull_meV_per_atom": 1, "magnetic_order": "antiferromagnetic"}, "notes_on_the_results": {"notes": ["The Born charges, as means over directions and each element's atoms, are 1.14 for Na, 2.04 for Cu and −1.04 for F. A line's dipole needn't follow from the mean Born charges, since their principal values run from 1.23 to 2.47 for Cu and from −1.73 to −0.56 for F.", "The remaining notes are on the crystal's structure and ground state.", "Without a U, the gap in r²SCAN of a compound with moments on an open d shell can be several times too narrow."]}, "run_times": {"this_property": ["r²SCAN finite-difference Γ-point phonons with their ground state (22 atoms, 96 k-points, spin-polarised): 26 min on 16 vCPUs (Intel Xeon).", "r²SCAN single point with Berry-phase polarisation, 34 runs (22 atoms, 6×6×6 k-mesh, spin-polarised): 39 s to 2.1 min each on 16 vCPUs (Intel Xeon), summing to 46 min.", "HSE06 single point (22 atoms, 36 k-points, spin-polarised): 89 s on 16 vCPUs (Intel Xeon).", "HSE06 DFPT permittivity and Born charges with their ground state (22 atoms, 36 k-points, further k-points of its own for the field's response, spin-polarised): 12 min on 32 vCPUs (Intel Xeon).", "Together these used 26 vCPU-hours."]}}